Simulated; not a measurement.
{"series": "Selective deposition: a molecule's loss from a layer of aniline on wurtzite CoO(0001) with 5.7 bridging OH per nm² (a model of cobalt's native oxide), by each co-reactant", "what_changes": "the co-reactant", "about": "These values are gathered from the members' own records, and the series may have further members that aren't given here. A pair of members is compared in the methods that have both. The methods disagree on it if two put it in opposite orders, each by more than any stated margin, and it's otherwise too close to tell if one is within that margin. Signs are counted likewise. A percentage is null where the mean size is within the margin. Agreement between methods doesn't show that they're right.", "quantities": [{"quantity": "the energy of the fastest reaction's top, from the reactants, in eV", "methods_and_checks": ["Each member is the first loss from one small, full layer, of a molecule from its better-held half (or of the nearest pairs, for a disulfide). A molecule's going back as it came is left out of the losses by heat. Which sorts were searched depends on what lies near those molecules, such as a proton of the face's, so a difference between members may be their packings' doing. A lower path, or another reaction altogether, may exist. Plane-wave PAW DFT on slabs in the DFT code. Learned potentials proposed the structures, r²SCAN+rVV10 converged them, and any other method is a single point on those. Energies have no zero-point terms. The fastest of the searched reactions is taken for each member, by transition-state theory at 250 °C and 10 Pa, so its sort can change along the series. No rate can exceed the gas's collisions with a site. A star marks what is bound to the surface, and an amorphous face is one small patch, whose sites may not be typical. A product can fall back until its by-product leaves, or until a further step uses it up, which is assumed to take a second. An H atom that splits off an arriving molecule on a metal is assumed not to return. This method's transition states missed our check against measurements: r²SCAN+rVV10 put 18 of 19, mostly of small molecules on silicon and metals, lower against the gas than experiments do, and was off by 0.38 eV on average (76% of their mean size, or 3.7 decades in a rate at 250 °C), and rev-vdW-DF2 by 0.30 eV (59%). A second check judged r²SCAN+rVV10's mean errors by pass marks that we fixed beforehand. Its measurements are mostly of small molecules, and its desorptions mostly of weakly bound ones, near 200 K. The 55 free-energy barriers to desorption from metals were 22% off, mostly too high, which passes, but is no better than guessing one value for all (rev-vdW-DF2 was 30% off, mostly too low, and misses). Without Au and Ag r²SCAN+rVV10's error is 32%, which would miss. The 31 on bare oxides and graphite were 18% off, which passes (rev-vdW-DF2 was 29% off, and misses). The 20 prefactors of desorption were 1.5 decades off, mostly too high, which only just passes, but is no better than guessing one value for all. The 16 free-energy barriers to a first reaction on metals were 26% off, mostly too low, which misses (rev-vdW-DF2 was 26% off, mostly too low, and misses). The 14 free-energy barriers to a layer's decomposition on metals were 51% off, mostly too high, which misses, and is no better than guessing one value for all (rev-vdW-DF2 was 50% off, and misses). The worst was four times too high, in a perfect layer that left its fragments no free site, and 3 more layers gave no value. The 10 chances that a precursor reacts at a collision were 4.2 decades off, too high in 8, which misses, and is no better than guessing one value for all (rev-vdW-DF2 was 4.0 decades off, too high in 8, and misses). About half of those references are our estimates from the dose that saturates a face, whereas the calculation is for its best site. The 12 chances that H₂ or CH₄ reacts at a collision with a metal were 1.6 decades off, too high in 12, which passes (rev-vdW-DF2 was 1.0 decades off, too high in 10, and passes). The 43 full layers' densities were 27% off, which misses. On metals the outcome was right for 42 of 43 molecules that react on heating, and 18 of 27 that leave whole, which misses. Another 5 of its slowest cases hadn't ended. No rate was checked for a precursor of Mo, Ru or Hf, on a native oxide, or for any precursor on a layer. These are calculated steps on ideal slabs, and no forecast of whether or where a film grows, even where the methods agree. A rule that we built on such steps called 22 of 50 published cases of selective deposition rightly (44%), where always saying “no selectivity” gets 25. On the cobalt oxide, rev-vdW-DF2 and optB88-vdW nearly close the slab's gap (to 0.1 and 0.2 eV, against 0.9 in r²SCAN+rVV10 and 2.6 in HSE06-D3(BJ)), so their values there deserve less trust. For two layers' loss by heat they put the products 0.4 to 1.1 eV (18 to 36%) below r²SCAN+rVV10's, where HSE06-D3(BJ) put them 0.3 eV above."], "members": [{"member": "H₂ [hydrogen]", "note": "C₆H₆N* + H₂ → aniline + H*. Bonds changed as its surface was relaxed, so that may differ from its description. In r²SCAN+rVV10 its products lie 0.64 eV above that top, which can matter more to its rate. The face has rearranged under the bound molecule, in that 1 of its Co–C bonds parted. The binding includes that, and no barrier to it was searched for. ", "r²SCAN+rVV10": 0.41, "rev-vdW-DF2": 0.37, "optB88-vdW": 0.39, "HSE06-D3(BJ)": 0.41}]}, {"quantity": "the fastest reaction's barrier from the bound molecule, in eV", "methods_and_checks": ["Each member is the first loss from one small, full layer, of a molecule from its better-held half (or of the nearest pairs, for a disulfide). A molecule's going back as it came is left out of the losses by heat. Which sorts were searched depends on what lies near those molecules, such as a proton of the face's, so a difference between members may be their packings' doing. A lower path, or another reaction altogether, may exist. Plane-wave PAW DFT on slabs in the DFT code. Learned potentials proposed the structures, r²SCAN+rVV10 converged them, and any other method is a single point on those. Energies have no zero-point terms. The fastest of the searched reactions is taken for each member, by transition-state theory at 250 °C and 10 Pa, so its sort can change along the series. No rate can exceed the gas's collisions with a site. A star marks what is bound to the surface, and an amorphous face is one small patch, whose sites may not be typical. A product can fall back until its by-product leaves, or until a further step uses it up, which is assumed to take a second. An H atom that splits off an arriving molecule on a metal is assumed not to return. This method's transition states missed our check against measurements: r²SCAN+rVV10 put 18 of 19, mostly of small molecules on silicon and metals, lower against the gas than experiments do, and was off by 0.38 eV on average (76% of their mean size, or 3.7 decades in a rate at 250 °C), and rev-vdW-DF2 by 0.30 eV (59%). A second check judged r²SCAN+rVV10's mean errors by pass marks that we fixed beforehand. Its measurements are mostly of small molecules, and its desorptions mostly of weakly bound ones, near 200 K. The 55 free-energy barriers to desorption from metals were 22% off, mostly too high, which passes, but is no better than guessing one value for all (rev-vdW-DF2 was 30% off, mostly too low, and misses). Without Au and Ag r²SCAN+rVV10's error is 32%, which would miss. The 31 on bare oxides and graphite were 18% off, which passes (rev-vdW-DF2 was 29% off, and misses). The 20 prefactors of desorption were 1.5 decades off, mostly too high, which only just passes, but is no better than guessing one value for all. The 16 free-energy barriers to a first reaction on metals were 26% off, mostly too low, which misses (rev-vdW-DF2 was 26% off, mostly too low, and misses). The 14 free-energy barriers to a layer's decomposition on metals were 51% off, mostly too high, which misses, and is no better than guessing one value for all (rev-vdW-DF2 was 50% off, and misses). The worst was four times too high, in a perfect layer that left its fragments no free site, and 3 more layers gave no value. The 10 chances that a precursor reacts at a collision were 4.2 decades off, too high in 8, which misses, and is no better than guessing one value for all (rev-vdW-DF2 was 4.0 decades off, too high in 8, and misses). About half of those references are our estimates from the dose that saturates a face, whereas the calculation is for its best site. The 12 chances that H₂ or CH₄ reacts at a collision with a metal were 1.6 decades off, too high in 12, which passes (rev-vdW-DF2 was 1.0 decades off, too high in 10, and passes). The 43 full layers' densities were 27% off, which misses. On metals the outcome was right for 42 of 43 molecules that react on heating, and 18 of 27 that leave whole, which misses. Another 5 of its slowest cases hadn't ended. No rate was checked for a precursor of Mo, Ru or Hf, on a native oxide, or for any precursor on a layer. These are calculated steps on ideal slabs, and no forecast of whether or where a film grows, even where the methods agree. A rule that we built on such steps called 22 of 50 published cases of selective deposition rightly (44%), where always saying “no selectivity” gets 25. On the cobalt oxide, rev-vdW-DF2 and optB88-vdW nearly close the slab's gap (to 0.1 and 0.2 eV, against 0.9 in r²SCAN+rVV10 and 2.6 in HSE06-D3(BJ)), so their values there deserve less trust. For two layers' loss by heat they put the products 0.4 to 1.1 eV (18 to 36%) below r²SCAN+rVV10's, where HSE06-D3(BJ) put them 0.3 eV above."], "members": [{"member": "H₂ [hydrogen]", "note": "C₆H₆N* + H₂ → aniline + H*. Bonds changed as its surface was relaxed, so that may differ from its description. In r²SCAN+rVV10 its products lie 0.64 eV above that top, which can matter more to its rate. The face has rearranged under the bound molecule, in that 1 of its Co–C bonds parted. The binding includes that, and no barrier to it was searched for. ", "r²SCAN+rVV10": 0.48, "rev-vdW-DF2": 0.57, "optB88-vdW": 0.6, "HSE06-D3(BJ)": 0.51}]}, {"quantity": "the fastest reaction's effective free-energy barrier G at 250 °C and 10 Pa, in eV, such that its rate for a site is (kT/h) exp(−G/kT)", "methods_and_checks": ["Each member is the first loss from one small, full layer, of a molecule from its better-held half (or of the nearest pairs, for a disulfide). A molecule's going back as it came is left out of the losses by heat. Which sorts were searched depends on what lies near those molecules, such as a proton of the face's, so a difference between members may be their packings' doing. A lower path, or another reaction altogether, may exist. Plane-wave PAW DFT on slabs in the DFT code. Learned potentials proposed the structures, r²SCAN+rVV10 converged them, and any other method is a single point on those. Energies have no zero-point terms. The fastest of the searched reactions is taken for each member, by transition-state theory at 250 °C and 10 Pa, so its sort can change along the series. No rate can exceed the gas's collisions with a site. A star marks what is bound to the surface, and an amorphous face is one small patch, whose sites may not be typical. A product can fall back until its by-product leaves, or until a further step uses it up, which is assumed to take a second. An H atom that splits off an arriving molecule on a metal is assumed not to return. This method's transition states missed our check against measurements: r²SCAN+rVV10 put 18 of 19, mostly of small molecules on silicon and metals, lower against the gas than experiments do, and was off by 0.38 eV on average (76% of their mean size, or 3.7 decades in a rate at 250 °C), and rev-vdW-DF2 by 0.30 eV (59%). A second check judged r²SCAN+rVV10's mean errors by pass marks that we fixed beforehand. Its measurements are mostly of small molecules, and its desorptions mostly of weakly bound ones, near 200 K. The 55 free-energy barriers to desorption from metals were 22% off, mostly too high, which passes, but is no better than guessing one value for all (rev-vdW-DF2 was 30% off, mostly too low, and misses). Without Au and Ag r²SCAN+rVV10's error is 32%, which would miss. The 31 on bare oxides and graphite were 18% off, which passes (rev-vdW-DF2 was 29% off, and misses). The 20 prefactors of desorption were 1.5 decades off, mostly too high, which only just passes, but is no better than guessing one value for all. The 16 free-energy barriers to a first reaction on metals were 26% off, mostly too low, which misses (rev-vdW-DF2 was 26% off, mostly too low, and misses). The 14 free-energy barriers to a layer's decomposition on metals were 51% off, mostly too high, which misses, and is no better than guessing one value for all (rev-vdW-DF2 was 50% off, and misses). The worst was four times too high, in a perfect layer that left its fragments no free site, and 3 more layers gave no value. The 10 chances that a precursor reacts at a collision were 4.2 decades off, too high in 8, which misses, and is no better than guessing one value for all (rev-vdW-DF2 was 4.0 decades off, too high in 8, and misses). About half of those references are our estimates from the dose that saturates a face, whereas the calculation is for its best site. The 12 chances that H₂ or CH₄ reacts at a collision with a metal were 1.6 decades off, too high in 12, which passes (rev-vdW-DF2 was 1.0 decades off, too high in 10, and passes). The 43 full layers' densities were 27% off, which misses. On metals the outcome was right for 42 of 43 molecules that react on heating, and 18 of 27 that leave whole, which misses. Another 5 of its slowest cases hadn't ended. No rate was checked for a precursor of Mo, Ru or Hf, on a native oxide, or for any precursor on a layer. These are calculated steps on ideal slabs, and no forecast of whether or where a film grows, even where the methods agree. A rule that we built on such steps called 22 of 50 published cases of selective deposition rightly (44%), where always saying “no selectivity” gets 25. On the cobalt oxide, rev-vdW-DF2 and optB88-vdW nearly close the slab's gap (to 0.1 and 0.2 eV, against 0.9 in r²SCAN+rVV10 and 2.6 in HSE06-D3(BJ)), so their values there deserve less trust. For two layers' loss by heat they put the products 0.4 to 1.1 eV (18 to 36%) below r²SCAN+rVV10's, where HSE06-D3(BJ) put them 0.3 eV above."], "members": [{"member": "H₂ [hydrogen]", "note": "C₆H₆N* + H₂ → aniline + H*. Bonds changed as its surface was relaxed, so that may differ from its description. In r²SCAN+rVV10 its products lie 0.64 eV above that top, which can matter more to its rate. In r²SCAN+rVV10 that rate is 10^-3.0 s⁻¹. The face has rearranged under the bound molecule, in that 1 of its Co–C bonds parted. The binding includes that, and no barrier to it was searched for. ", "r²SCAN+rVV10": 1.66, "rev-vdW-DF2": 1.49, "optB88-vdW": 1.52, "HSE06-D3(BJ)": 1.67}]}]}